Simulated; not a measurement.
{"formula": "C18H12CoN2S2", "space_group": "P2_1/c", "property": "orbital make-up of the electronic states", "method": {"name": "r²SCAN+rVV10, with Löwdin's projections of the states", "program": "our DFT code", "known_error": "In our tests on 61 crystals, our DFT code and VASP agreed within 0.05 eV on a centre and 1 point on a share nine times in ten, but another choice of orbitals often changes a share by 10 to 60% of itself, and typically moves a centre by 0.1 eV, or by 0.3 for an early metal's d and 0.7 for a metal's p."}, "notes": ["Our DFT code projects the states on free atoms' orbitals, made orthogonal by Löwdin's method, and our own script averages over energy, so counts and shares are approximate.", "A shell's centre is the mean energy of the middle 80% of its filled states, over all its element's atoms, and its marks are the means around their 10% and 90% points. Its count includes its share of the bonds, so a formally empty shell has one too.", "What a shell has below the lowest energy that is counted, as in the 2s bands of N, O and F, is left out, so its count can be short.", "Energies are from the valence-band top, and states are counted down to −12 eV. A shell may have gaps between its marks, so its centre is a mean and needn't be a level. Weight in a distant band can pull a mark far out, and the centre too.", "The shares of the highest filled and the lowest empty state are means over any states that are degenerate with them. Those within 0.3 eV can differ, since a flatter band nearby can outweigh that state.", "The rest of the states lies in shells that aren't named, such as most elements' outer s, or in no orbital, as between the atoms. Most metals' empty p shells aren't projected on, so their neighbours' counts and shares take in part of that weight.", "The remaining notes are on the crystal's structure and ground state.", "Without a U, the gap in r²SCAN+rVV10 of a compound with moments on an open d shell can be several times too narrow.", "r²SCAN+rVV10 can choose the wrong magnetic order, or give one to a crystal that really has none."], "caution": "The crystal's structure or ground state is in some doubt; see the notes after the results.", "values": {"filled_shells": {"N 2p": {"electrons_per_atom": 3.3, "centre_eV": -5.71, "lower_mark_eV": -9.1, "upper_mark_eV": -2.9}, "H 1s": {"electrons_per_atom": 0.6, "centre_eV": -7.12, "lower_mark_eV": -10.0, "upper_mark_eV": -4.7}, "Co 3d": {"electrons_per_atom": 7.4, "centre_eV": -2.39, "lower_mark_eV": -4.7, "upper_mark_eV": -0.6}, "C 2p": {"electrons_per_atom": 2.6, "centre_eV": -6.03, "lower_mark_eV": -9.6, "upper_mark_eV": -2.5}, "S 3p": {"electrons_per_atom": 4.4, "centre_eV": -3.19, "lower_mark_eV": -6.4, "upper_mark_eV": -0.7}}, "shares_within_0.3_eV_of_the_valence_band_top_percent": {"S 3p": 50, "Co 3d": 26, "C 2p": 13, "N 2p": 6, "H 1s": 1, "the rest": 5}, "shares_within_0.3_eV_of_the_conduction_band_bottom_percent": {"Co 3d": 47, "C 2p": 39, "N 2p": 6, "S 3p": 4, "the rest": 4}, "shares_of_the_highest_filled_state_percent": {"S 3p": 55, "Co 3d": 21, "C 2p": 19, "N 2p": 2, "the rest": 3}, "shares_of_the_lowest_empty_state_percent": {"Co 3d": 70, "C 2p": 20, "N 2p": 3, "S 3p": 3, "the rest": 3}}, "structure": {"cell": {"a": 3.639, "b": 14.725, "c": 12.741, "beta": 92.43}, "sites": [["N", "4e", 0.0698, 0.1159, 0.0917], ["H", "4e", 0.0153, 0.1871, 0.7931], ["H", "4e", 0.1998, 0.6995, 0.514], ["H", "4e", 0.2253, 0.6685, 0.8919], ["H", "4e", 0.3257, 0.2132, 0.4279], ["H", "4e", 0.2945, 0.0505, 0.6629], ["H", "4e", 0.364, 0.5671, 0.0274], ["Co", "2a", 0, 0, 0], ["C", "4e", 0.0343, 0.2418, 0.7365], ["C", "4e", 0.081, 0.6951, 0.4346], ["C", "4e", 0.0975, 0.7313, 0.8654], ["C", "4e", 0.2019, 0.1755, 0.2671], ["C", "4e", 0.2255, 0.1058, 0.1903], ["C", "4e", 0.3487, 0.16, 0.3698], ["C", "4e", 0.4161, 0.0234, 0.2156], ["C", "4e", 0.4437, 0.5115, 0.1825], ["C", "4e", 0.4812, 0.579, 0.1058], ["S", "4e", 0.4816, 0.5559, 0.6162]], "relaxed_in": "r²SCAN+rVV10", "starting_structure": "a measured one from the Crystallography Open Database"}, "ground_state": {"method": "r²SCAN+rVV10", "program": "our DFT code", "energy_above_hull_meV_per_atom": 190, "magnetic_order": "antiferromagnetic"}, "notes_on_the_results": {"notes": ["The remaining notes are on the crystal's structure and ground state.", "Started from a learned potential's guess instead, DFT relaxes the crystal into another form, with space group P2_1/c and 9.58 Å³ per atom, which is 7 meV per atom lower, and which the energy above the hull doesn't count."]}, "run_times": {"this_property": ["Our DFT code, r²SCAN+rVV10 single point with density of states (140 atoms, 36 k-points, 160-point k-mesh for the density of states, spin-polarised): 14 min on 16 vCPUs (AMD EPYC)."]}}